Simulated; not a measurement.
{"formula": "CaCr2HfO6", "space_group": "R3", "property": "relaxed structure and formation energy", "method": {"name": "r²SCAN+U (U = 1 eV on Cr)", "program": "dft", "known_error": "On oxides and halides with a U in our tests, it missed measured formation enthalpies by 0.03 eV per atom and volumes by 1% on average. Its competing phases and elements may have used one too. Put on one zero, their energies agreed within 0.13 meV per atom in nine of ten, but about one magnetic run in fifty ended in another state."}, "notes": ["A learned potential took the relaxation's first steps, and DFT finished it. No distortion of lower symmetry was looked for, except any that an order of spins or orbitals brings, so the crystal may be unstable against one.", "The values with spin–orbit coupling rest on a further run, with no atom moved and the spins started along c. All the others leave it out.", "The hull is built from a list of measured and predicted phases of these elements, in the same method. Most of those were relaxed by a learned potential and then loosely by DFT, which in a few left the potential's cell as it was.", "The energies of the metals with a U, and of O₂, F₂ and Cl₂, each have a shift that is fitted to measured formation enthalpies.", "A label such as Cr1 counts that element's sites, in the structure's order.", "The formation energy is relative to fcc Ca, Cr's fitted energy, hcp Hf and O₂'s fitted energy.", "Our list of phases has no other structure of this formula, so none was compared.", "Its gap is called direct or indirect in the zone of the magnetic cell, which is twice as large as the crystal's primitive cell and folds its bands.", "In our tests on oxides, the gap in r²SCAN with a U missed measured ones by 0.5 eV on average, and was about as often too wide as too narrow.", "r²SCAN+U can choose the wrong magnetic order, or give one to a crystal that really has none."], "structure": {"cell": {"a": 5.291, "c": 13.713}, "sites": [["Ca", "3a", 0, 0, 0], ["Cr", "3a", 0, 0, 0.2236], ["Cr", "3a", 0, 0, 0.7259], ["Hf", "3a", 0, 0, 0.5165], ["O", "9b", 0.0395, 0.3412, 0.8017], ["O", "9b", 0.0905, 0.7349, 0.2955]], "relaxed_in": "r²SCAN+U (U = 1 eV on Cr)", "before_relaxation": {"source": "a calculated one from the Alexandria database", "space_group": "R3", "cell": {"a": 5.355, "c": 14.013}, "sites": [["Ca", "3a", 0, 0, 0], ["Cr", "3a", 0, 0, 0.2206], ["Cr", "3a", 0, 0, 0.7236], ["Hf", "3a", 0, 0, 0.5156], ["O", "9b", 0.0347, 0.3431, 0.7979], ["O", "9b", 0.0859, 0.727, 0.2908]]}}, "values": {"formation_energy_eV_per_atom": -2.997, "energy_above_hull_meV_per_atom": 69, "band_gap_eV": 3.1, "gap_is_direct": false, "least_direct_gap_eV": 3.15, "density_g_per_cm3": 6.27, "volume_Å3_per_atom": 11.08, "magnetic_order": "antiferromagnetic", "kind_of_order_is_decided_in_this_method": true, "net_moment_μB_per_formula_unit": 0.0, "formation_energy_with_spin_orbit_eV_per_atom": -2.996, "band_gap_with_spin_orbit_eV": 3.08, "dimensions_of_bonding": 3, "is_polar": true, "nearest_neighbours_Å": {"Cr–O": 1.96, "Hf–O": 2.06, "Ca–O": 2.25}, "neighbours": {"Ca": "6 O (3 at 2.25 and 3 at 2.48 Å) [6 more O at 3.15 to 3.21 Å]", "Cr1": "6 O (3 at 1.96 and 3 at 2.05 Å) [CrO₆ octahedron, angles 82 to 97°]", "Cr2": "6 O at 2.00 Å [CrO₆ octahedron, angles 81 to 95°]", "Hf": "6 O (3 at 2.06 and 3 at 2.15 Å) [HfO₆ octahedron, angles 74 to 110°]", "O1": "2 Cr at 2.00 and 2.05 Å, 1 Hf at 2.06 Å and 1 Ca at 2.48 Å", "O2": "2 Cr at 1.96 and 2.00 Å, 1 Hf at 2.15 Å and 1 Ca at 2.25 Å"}, "shortest_distances_of_other_pairs_Å": {"Cr–Hf": 2.87, "Ca–Cr": 3.07, "Ca–Hf": 3.68, "Cr–Cr": 3.8}, "lowest_mixture_of_other_formulas": [{"formula": "CaCr2O4", "space_group": "Pnma", "share_of_atoms": 0.7, "formation_energy_eV_per_atom": -2.708, "structure_is_from": "the Materials Project"}, {"formula": "HfO2", "space_group": "P2_1/c", "share_of_atoms": 0.3, "formation_energy_eV_per_atom": -3.9, "structure_is_from": "the Materials Project"}], "energy_above_that_mixture_meV_per_atom": 69}, "notes_on_the_results": {"notes": ["Through its 6 O, Ca shares a face with 1 Cr, edges with 3 Cr, and corners with 3 Cr and 6 Hf. Through its 6 O, Cr1 shares a face with 1 Ca, edges with 3 Hf, and corners with 3 Ca and 6 Cr (Cr–O–Cr 140 to 151°). Through its 6 O, Cr2 shares a face with 1 Hf, edges with 3 Ca, and corners with 6 Cr (Cr–O–Cr 140 to 151°) and 3 Hf. Through its 6 O, Hf shares a face with 1 Cr, edges with 3 Cr, and corners with 6 Ca and 3 Cr.", "Occupations of the d shells' natural orbitals, out of 1 for each spin, with U = 1 eV on Cr: Cr1, majority 0.98 × 3, 0.30 × 2 and minority 0.23 × 2, 0.10 × 2, 0.09; Cr2, majority 0.98 × 3, 0.30 × 2 and minority 0.23 × 2, 0.10, 0.09 × 2."]}, "run_times": {"relaxation_and_ground_state": ["The learned potential PET-OMat, first guess at the structure, which DFT may not use (10 atoms): 8 s on 4 vCPUs (AMD EPYC).", "r²SCAN+U single point, 9 runs: from 8 s (10 atoms, 98 k-points, light settings) to 30 s (10 atoms, 7×7×7 k-mesh, spin-polarised) on 4 vCPUs (AMD EPYC), summing to 2.2 min.", "r²SCAN+U single point, 7 runs (spin-polarised): from 11 s (10 atoms, 392 k-points) to 19 s (20 atoms, 64 k-points, light settings) on 16 vCPUs (AMD EPYC), summing to 1.8 min.", "r²SCAN+U relaxation, 4 runs (spin-polarised): from 12 s (10 atoms, 98 k-points, 6 steps) to 21 s (20 atoms, 48 k-points, 5 steps) on 16 vCPUs (AMD EPYC), summing to 63 s.", "r²SCAN+U single point with band energies, 2 runs (20 atoms, 196 k-points, spin-polarised): 27 s (bands at 30 k-points) and 34 s (bands at 48 k-points) on 16 vCPUs (AMD EPYC).", "r²SCAN+U single point with band energies (20 atoms, 32 k-points, bands at 10 k-points, spin-polarised): 24 s on 4 vCPUs (AMD EPYC).", "r²SCAN+U+SOC single point with band energies (20 atoms, 32 k-points, bands at 10 k-points): 77 s on 16 vCPUs (AMD EPYC).", "Together these used 92 vCPU-minutes."]}}